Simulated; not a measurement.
{"formula": "TbBr2Cl", "space_group": "C2/m", "property": "band gap", "method": {"name": "HSE06, without phonons or spin–orbit coupling", "program": "our DFT code"}, "notes": ["Real 4f levels can lie within the gap, and absorb light below it.", "Coordinates of k are in the reciprocal axes of the conventional cell.", "The remaining notes are on the crystal's structure and ground state.", "Tb is calculated as trivalent, with its 4f electrons held in the core, so their moment and levels are left out. Its PAW file is pslibrary's, regenerated with an added f projector that was set by agreement with VASP."], "values": {"band_gap_eV": 5.01, "gap_type": "indirect", "valence_top_at": "zone-boundary point k = (0, 1, 0)", "conduction_bottom_at": "zone-boundary point k = (0.5, 0.5, −0.5)", "least_direct_gap_eV": 5.06, "least_direct_gap_at": "zone-boundary point k = (0, 1, 0)"}, "structure": {"cell": {"a": 7.142, "b": 11.969, "c": 6.702, "beta": 110.16}, "sites": [["Tb", "4g", 0, 0.1652, 0], ["Br", "8j", 0.2438, 0.1716, 0.7498], ["Cl", "4i", 0.2085, 0, 0.2383]], "relaxed_in": "r²SCAN+rVV10", "starting_structure": "a calculated one from the Open Quantum Materials Database"}, "ground_state": {"method": "r²SCAN+rVV10", "program": "our DFT code", "energy_above_hull_meV_per_atom": 31, "band_gap_eV": 4.27, "magnetic_order_without_4f_moments": "none"}, "notes_on_the_results": {"on_the_method": {"known_error": "In our tests on ten ionic halides to which it gave 4 to 6 eV, HSE06 was 1.1 to 2.6 eV narrower than the measured band gap."}}, "run_times": {"this_property": ["Our DFT code, HSE06 single point with band energies (8 atoms, 3×3×3 k-mesh, bands at 5 k-points): 44 s on 16 vCPUs (Intel Xeon)."]}}